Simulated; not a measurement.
{"formula": "RbGdMnTe3", "space_group": "Cmcm", "property": "magnetic ground state among collinear orders", "method": {"name": "r²SCAN+rVV10", "program": "dft", "known_error": "On insulators without a U in our tests, it told rightly whether a magnet has a net moment or is an antiferromagnet in 124 of 135, missed measured ordered moments by 0.4 μB on average, and gave an order to 9 of 22 that really have none. Its competing phases and elements may have used any of our builds. Put on one zero, their energies agreed within 0.13 meV per atom in nine of ten, but about one magnetic run in fifty ended in another state."}, "notes": ["The moments are spins alone, and a site's is that within a sphere whose radius is about 0.4 of its atom's shortest bond.", "The values with spin–orbit coupling rest on a further run, with no atom moved and the spins started along c. All the others leave it out.", "Without a U, the gap in r²SCAN+rVV10 of a compound with moments on an open d shell can be several times too narrow.", "With spin–orbit coupling a gap in r²SCAN+rVV10 is usually too narrow, so it needn't be nearer the real one than the gap without."], "caution": "Some of these results are doubtful; see the notes after them.", "structure": {"cell": {"a": 4.448, "b": 15.92, "c": 11.76}, "sites": [["Rb", "4c", 0, 0.2538, 0.25], ["Gd", "4a", 0, 0, 0], ["Mn", "4c", 0, 0.5383, 0.25], ["Te", "4c", 0, 0.9356, 0.25], ["Te", "8f", 0, 0.37, 0.5578]], "relaxed_in": "r²SCAN+rVV10", "starting_structure": "a calculated one from the Open Quantum Materials Database"}, "values": {"magnetic_order": "antiferromagnetic", "kind_of_order_is_decided_in_this_method": true, "net_moment_μB_per_formula_unit": 0.0, "site_moments_μB": {"Gd": [7.03, -7.03], "Mn": [4.26, -4.26]}, "with_spin_orbit": {"sizes_of_spin_moments_μB": {"Gd": 7.01, "Mn": 4.26}}, "without_it_on_the_same_k_points": {"sizes_of_spin_moments_μB": {"Gd": 7.03, "Mn": 4.26}}, "list_of_orders": [{"order": "the ground state's order (spins opposed in all of the Mn–Mn pairs at 4.47 Å, none at 6.01 Å, half of the Gd–Mn pairs at 3.75 Å and half at 7.91 Å)", "energy_meV_per_magnetic_atom": -31}, {"order": "spins opposed in all of the Mn–Mn pairs at 4.47 Å, all at 6.01 Å, half of the Gd–Mn pairs at 3.75 Å and all at 7.91 Å", "energy_meV_per_magnetic_atom": -21}, {"order": "spins opposed in none of the Mn–Mn pairs at 4.47 Å, all at 6.01 Å, half of the Gd–Mn pairs at 3.75 Å and half at 7.91 Å", "energy_meV_per_magnetic_atom": -21}, {"order": "Gd opposed to Mn (spins opposed in none of the Mn–Mn pairs at 4.47 Å, none at 6.01 Å, all of the Gd–Mn pairs at 3.75 Å and all at 7.91 Å)", "energy_meV_per_magnetic_atom": -6.2}, {"order": "parallel spins", "energy_meV_per_magnetic_atom": 0}]}, "ground_state": {"method": "r²SCAN+rVV10", "program": "dft", "energy_above_hull_meV_per_atom": 0}, "notes_on_the_results": {"notes": ["By their coarse meshes of k-points, the list's energies can be several meV off.", "Mn spins are opposed in all of the Mn–Mn pairs at 4.45 Å and in none at 6.01 Å. Gd spins are opposed in all of the Gd–Gd pairs at 4.45 Å and in all at 5.88 Å.", "This is the lowest state found from ten collinear starts. The list's distances and energies, per Gd or Mn atom, are from rougher runs with fewer k-points, on the structure relaxed from parallel spins. With the two compared states relaxed and with the full k-points, this state lies 32 meV per Gd or Mn atom below parallel spins. The list leaves out further states, from −21 up.", "In its magnetic order, a distortion shifts atoms by up to 0.02 Å, which is averaged out in the structure that is given.", "The ground state's band edges weren't searched for again with spin–orbit coupling, so its gap with that may be too wide."]}}